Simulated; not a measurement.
{"formula": "CsI", "space_group": "Pm-3m", "property": "relaxed structure and ground state", "method": {"name": "vdW-DF-cx", "program": "VASP 6.6.1", "in_general": "The crystal is relaxed with density functional theory in VASP, a plane-wave PAW code, using vdW-DF-cx, a nonlocal van der Waals functional, with spin. DFT starts from a learned potential's guess (PET-MAD or PET-OMat) where that lies near the starting structure, and from the starting structure too where the guess goes far. A few collinear magnetic orders are tried wherever a moment survives, and the relaxation keeps the starting symmetry unless such an order lowers it. All this is at 0 K, for perfectly ordered crystals, without zero-point energy, spin–orbit coupling or a Hubbard U. VASP gives the energies, forces and stresses, and our own optimiser moves the atoms and the cell, with the stress corrected for the finite cutoff.", "caveats": ["Spin–orbit coupling, which is left out, may narrow this gap. In our tests on 207 iodides, pooled over methods from PBE and r²SCAN to hybrids and G₀W₀, it took 0.2 eV off the gap in the median, and up to 0.5."]}, "values": {"volume_Å3_per_atom": 46.05, "density_g_per_cm3": 4.68, "formation_energy_eV_per_atom": -1.623, "band_gap_eV": 4.01, "least_direct_gap_eV": 4.09, "magnetic_order": "none"}, "structure": {"cell": {"a": 4.516}, "sites": [["Cs", "1a", 0, 0, 0], ["I", "1b", 0.5, 0.5, 0.5]], "relaxed_in": "vdW-DF-cx", "starting_structure": "a measured one from the Crystallography Open Database", "before_relaxation": {"space_group": "Pm-3m", "cell": {"a": 4.567}, "sites": [["Cs", "1a", 0, 0, 0], ["I", "1b", 0.5, 0.5, 0.5]]}}, "measured": ["Measured at an unlisted temperature: a = 4.567 Å (Wyckoff, Crystal Structures, volume 1, 1963; COD 9008790). The relaxed volume is 3.3% smaller."], "notes_on_the_results": {"notes": ["Relaxed CsI: space group Pm-3m, 2 atoms in the primitive cell, 46.05 Å³ per atom, 4.68 g/cm³", "Neighbours: Cs has 8 I at 3.91 Å [CsI₈ cube]. I has 8 Cs at 3.91 Å.", "Formation energy: −1.623 eV per atom, from bcc Cs (space group Im-3m) and solid I₂ (space group Cmce).", "Magnetism: no moments survive from a start with parallel spins.", "Band gap (vdW-DF-cx): 4.01 eV, indirect, from M to Γ. The least direct gap is 4.09 eV, at Γ. Spin–orbit coupling, which is left out, may narrow this gap. In our tests on 207 iodides, pooled over methods from PBE and r²SCAN to hybrids and G₀W₀, it took 0.2 eV off the gap in the median, and up to 0.5."]}, "run_times": {"this_calculation": ["VASP, vdW-DF-cx single point (2 atoms, 54 k-points, spin-polarised, light settings): 16 s on 16 vCPUs (Intel Xeon).", "The learned potential PET-OMat, finite-difference Hessian to precondition DFT's relaxation, 2 runs (2 atoms): 6 to 8 s each on 4 vCPUs (AMD EPYC).", "VASP, vdW-DF-cx relaxation, 2 runs (2 atoms): 38 s (54 k-points, 4 steps) and 40 s (256 k-points, 3 steps) on 16 vCPUs.", "VASP, vdW-DF-cx single point with band energies (2 atoms, 5×5×5 k-mesh, bands at 71 k-points): 25 s on 16 vCPUs (AMD EPYC).", "Together these used 33 vCPU-minutes."]}}